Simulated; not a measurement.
{"formula": "CuTi(PO4)2", "space_group": "P2_1/m", "property": "band gap and magnetic moments under pressure", "method": {"name": "r²SCAN, from cells of slightly less and more volume with the shape and atoms relaxed, at 0 K", "program": "dft", "known_error": "In our tests of r²SCAN on nine mostly stiff crystals without moments, the gap's dE/d ln V was on average 1.0 eV from the measured one and its dE/dP 7 meV per GPa, though a soft crystal's error per GPa can be many times that, and those tests say nothing of a magnet's slopes."}, "notes": ["The remaining notes are on the crystal's structure and ground state.", "r²SCAN can choose the wrong magnetic order, or give one to a crystal that really has none."], "caution": "Some of these results are doubtful; see the notes after them.", "values": {"gap_slope_with_pressure_meV_per_GPa": null, "gap_slope_with_log_volume_eV": null, "least_direct_gap_slope_with_log_volume_eV": null, "log_moment_slope_with_log_volume": 0.04, "hydrostatic_bulk_modulus_GPa": 38.7}, "structure": {"cell": {"a": 4.882, "b": 5.909, "c": 9.766, "beta": 91.17}, "sites": [["Cu", "2e", 0.0968, 0.25, 0.2125], ["Ti", "2e", 0.4546, 0.25, 0.7222], ["P", "2e", 0.5801, 0.25, 0.4013], ["P", "2e", 0.8915, 0.25, 0.9039], ["O", "2e", 0.191, 0.25, 0.8632], ["O", "2e", 0.271, 0.25, 0.3839], ["O", "2e", 0.6496, 0.25, 0.5563], ["O", "2e", 0.8624, 0.25, 0.0564], ["O", "4f", 0.2706, 0.5541, 0.1687], ["O", "4f", 0.2881, 0.5393, 0.6661]], "relaxed_in": "r²SCAN", "starting_structure": "a calculated one from the Materials Project"}, "ground_state": {"method": "r²SCAN", "program": "dft", "energy_above_hull_meV_per_atom": 25, "band_gap_eV": 1.63, "magnetic_order": "antiferromagnetic"}, "notes_on_the_results": {"notes": ["With 2% less and more volume (steps of 0.02 in ln V), and the shape and atoms relaxed, in the same magnetic order, the pressure changes by +0.86 and −0.69 GPa, which is a bulk modulus of 38.7 GPa. Each 1% of volume changes a by 0.38%, b by 0.32% and c by 0.31%, and the angles too.", "The r²SCAN gap changes by −77 meV when squeezed and by +62 meV when stretched. Those make no single slope. The squeezed side alone gives a dE/d ln V of 3.85 eV and the stretched side 3.08, and neither counts as a result.", "The least direct gap changes by −54 meV when squeezed and by +39 meV when stretched. Those make no single slope. The squeezed side alone gives a dE/d ln V of 2.70 eV and the stretched side 1.96, and neither counts as a result.", "The integral of the spin density's size, which is 0.09 μB per atom, changes by −0.03% when squeezed and by +0.12% when stretched, so d ln m/d ln V is 0.04.", "The remaining notes are on the crystal's structure and ground state.", "Learned potentials relaxed some other structures of this formula and put them higher, and DFT didn't calculate them, so one may still be lower.", "Without a U, the gap in r²SCAN of a compound with moments on an open d shell can be several times too narrow."]}, "run_times": {"this_property": ["r²SCAN relaxation in a fixed cell, 11 runs (48 atoms, 64 k-points, spin-polarised): from 75 s (4 steps) to 2.5 min (7 steps) on 16 vCPUs (AMD EPYC), summing to 20 min.", "r²SCAN single point with band energies, 3 runs (48 atoms, 64 k-points, bands at 49 k-points, spin-polarised): 59 to 69 s each on 16 vCPUs (AMD EPYC), summing to 3.3 min.", "Together these used 6.3 vCPU-hours."]}}